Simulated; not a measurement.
{"formula": "Fr3KPo2", "space_group": "P-4m2", "property": "spin–orbit splittings at the band edges", "method": {"name": "r²SCAN with spin–orbit coupling", "program": "dft", "known_error": "In our tests on 11 semiconductors with no atom heavier than tellurium, r²SCAN's split-off energies were typically 5% under the measured ones (in Carrier and Wei, arXiv:cond-mat/0403409), while its gaps are usually too narrow, and its spin splittings have had only one test against measurement (Sakano et al., arXiv:1205.3005)."}, "notes": ["The bands, and so the gap, were made self-consistent with spin–orbit coupling, with no atom moved.", "Coordinates of k are in the reciprocal axes of the conventional cell.", "The remaining notes are on the crystal's structure and ground state.", "Nearly all the compounds of Fr and Po from which the hull is built are copies of like elements' compounds, so a missing competing phase is likelier than usual.", "Without spin–orbit coupling, the gap in r²SCAN+rVV10 of a compound of Pb, Bi or Po can be far wider than the real one, as it is in PbTe and Bi₂Te₃.", "With spin–orbit coupling a gap in r²SCAN+rVV10 is usually too narrow, so it needn't be nearer the real one than the gap without."], "structure": {"cell": {"a": 6.369, "c": 8.992}, "sites": [["Fr", "1a", 0, 0, 0], ["Fr", "1b", 0.5, 0.5, 0], ["Fr", "1c", 0.5, 0.5, 0.5], ["K", "1d", 0, 0, 0.5], ["Po", "2g", 0, 0.5, 0.2625]], "relaxed_in": "r²SCAN+rVV10", "starting_structure": "a guess, made by putting other elements into another crystal's structure, with its cell estimated from like compounds, by learned potentials and a fit to DFT's volumes"}, "values": {"r²SCAN_gap_without_the_coupling_eV": 1.36, "r²SCAN_gap_with_the_coupling_eV": 1.02, "valence_top_at": "near k = (0.5, 0.46, 0)", "conduction_bottom_at": "Γ", "valence_spin_splitting_meV": 7, "valence_spin_splitting_coefficient_α_eV_Å": 0.09, "conduction_spin_splitting_meV": 0, "conduction_spin_splitting_coefficient_α_eV_Å": "under 0.05"}, "ground_state": {"method": "r²SCAN+rVV10", "program": "dft", "energy_above_hull_meV_per_atom": 68, "magnetic_order": "none"}, "notes_on_the_results": {"notes": ["Without the coupling, the valence edge at M has three levels within 152 meV. With it, the second pair of levels there lies 28 meV lower than the first, and the third 515 meV lower. The closest fit to one threefold level has a split-off energy of 488 meV. That doesn't count as a value, since without the coupling another level lies only 138 meV beyond them, and may be among those pairs.", "Without the coupling, the conduction edge isn't a threefold level that lies clear of the other bands, so it gets no split-off energy.", "Spins at the valence edge: the band's two branches lie 7.2 meV apart. The edge lies 0.041 Å⁻¹ from M, where time reversal makes them meet, and 2.0 meV higher than the band there. Near M they part by 2αk, with a linear coefficient α of 0.09 eV Å across [0 0 1] and next to nothing along it. The spins turn the opposite way to k as k goes round the point, in Dresselhaus's pattern. Their component along any one axis makes up at most 50% of their squared length, with each direction of k weighted by its splitting squared. Rashba's pattern makes up 0% of the spins' squared length, with the same weights.", "Spins at the conduction edge: the band's two branches lie within 1 meV of each other. Near Γ they have no splitting that is linear in k, or one with a coefficient under 0.05 eV Å."]}, "run_times": {"this_property": ["r²SCAN single point, 2 runs (6 atoms): 14 s (36 k-points) and 28 s (96 k-points) on 4 vCPUs (Intel Xeon).", "r²SCAN single point with band energies, 2 runs (6 atoms, 36 k-points): 24 s (bands at 13 k-points) and 55 s (bands at 42 k-points) on 4 vCPUs (Intel Xeon).", "r²SCAN+SOC single point with band energies (6 atoms, 36 k-points, with a search for the band edges over many further k-points): 6.1 min on 16 vCPUs (Intel Xeon).", "Together these used 1.8 vCPU-hours."]}}